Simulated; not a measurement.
{"formula": "BaMg2Al2N4", "space_group": "Cm", "property": "electric field gradients and quadrupole couplings", "method": {"name": "r²SCAN", "program": "dft", "known_error": "In our tests on 74 crystals, 83 quadrupole couplings of various elements lay typically 10% from the measured ones, and within 25% four times in five, though small ones can be far off."}, "notes": ["The gradients are for atoms at rest. Vzz is the tensor's principal value of largest size. A coupling is the size of eQVzz/h, for the isotope's tabulated quadrupole moment Q (Stone, IAEA, INDC(NDS)-0833, 2021). A site's number counts its element's sites in the structure's order.", "The remaining notes are on the crystal's structure and ground state.", "The gap in r²SCAN is typically 20 to 30% too narrow, by our tests."], "caution": "Some of these results are doubtful; see the notes after them.", "values": {"sites": {"Ba": {"Vzz_1e21_V_per_m2": 5.23, "asymmetry": 0.46, "isotope": "137Ba", "quadrupole_coupling_size_MHz": 29.8, "highest_NQR_line_MHz": 15.4}, "Mg1": {"Vzz_1e21_V_per_m2": 4.16, "asymmetry": 0.09, "isotope": "25Mg", "quadrupole_coupling_size_MHz": 20.0, "highest_NQR_line_MHz": 6.0}, "Mg2": {"Vzz_1e21_V_per_m2": 2.61, "asymmetry": 0.24, "isotope": "25Mg", "quadrupole_coupling_size_MHz": 12.6, "highest_NQR_line_MHz": 3.73}, "Al1": {"Vzz_1e21_V_per_m2": 2.31, "asymmetry": 0.11, "Vzz_axis": "along c", "isotope": "27Al", "quadrupole_coupling_size_MHz": 8.2, "highest_NQR_line_MHz": 2.46}, "Al2": {"Vzz_1e21_V_per_m2": 1.08, "asymmetry": 0.8, "Vzz_axis": "at 80° to its shortest bond (to N)", "isotope": "27Al", "quadrupole_coupling_size_MHz": 3.84, "highest_NQR_line_MHz": 1.05}, "N1": {"Vzz_1e21_V_per_m2": 1.79, "asymmetry": 0.44, "isotope": "14N", "quadrupole_coupling_size_MHz": 0.883, "highest_NQR_line_MHz": 0.76}, "N2": {"Vzz_1e21_V_per_m2": 0.78, "asymmetry": 0.92, "isotope": "14N", "quadrupole_coupling_size_MHz": 0.384, "highest_NQR_line_MHz": 0.376}, "N3": {"Vzz_1e21_V_per_m2": -1.53, "asymmetry": 0.79, "isotope": "14N", "quadrupole_coupling_size_MHz": 0.756, "highest_NQR_line_MHz": 0.718}, "N4": {"Vzz_1e21_V_per_m2": -2.28, "asymmetry": 0.9, "isotope": "14N", "quadrupole_coupling_size_MHz": 1.12, "highest_NQR_line_MHz": 1.1}}}, "structure": {"cell": {"a": 11.581, "b": 3.387, "c": 8.254, "beta": 134.47}, "sites": [["Ba", "2a", 0, 0, 0], ["Mg", "2a", 0.1838, 0, 0.8214], ["Mg", "2a", 0.3785, 0, 0.5513], ["Al", "2a", 0.6459, 0, 0.4567], ["Al", "2a", 0.8155, 0, 0.1887], ["N", "2a", 0.2256, 0, 0.6176], ["N", "2a", 0.4151, 0, 0.2161], ["N", "2a", 0.6161, 0, 0.8714], ["N", "2a", 0.7601, 0, 0.357]], "relaxed_in": "r²SCAN", "starting_structure": "a calculated one, made by putting other elements into a structure from the Materials Project or the Crystallography Open Database and relaxing it with the learned potential PET-OMat"}, "ground_state": {"method": "r²SCAN", "program": "dft", "energy_above_hull_meV_per_atom": 6, "magnetic_order": "none"}, "notes_on_the_results": {"notes": ["By Löwdin's projections, Al1's p orbital along the axis of Vzz holds 0.51 electrons, and the two across it 0.52 each on average; Al2's p orbital along the axis of Vzz holds 0.48 electrons, and the two across it 0.54 each on average. These counts move charge from anions to cations, so they compare only between sites with like neighbours, and to about 0.03 electron. In our tests an imbalance of under 0.2 electron followed the gradient poorly.", "Where the asymmetry is near 1, Vzz's sign and axis say little.", "The remaining notes are on the crystal's structure and ground state.", "The crystal lies 6 meV per atom above another structure of this formula, one from our own calculations in space group P4/m."]}, "run_times": {"this_property": ["r²SCAN single point with electric field gradients (9 atoms, 375 k-points): 17 s on 4 vCPUs (AMD EPYC).", "r²SCAN single point (9 atoms, 375 k-points): 23 s on 4 vCPUs (AMD EPYC).", "Together these used 2.7 vCPU-minutes."]}}